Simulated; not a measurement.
{"step": "NH3* → NH2* + H*", "covered_by": "C6H6*, 3 in the cell, or 1.7 a nm²", "abbreviations": {"C6H6": "benzene, C6H6"}, "face": "Mo(110)", "about": "Part of a network of reactions for the thermal atomic layer deposition of Mo on itself. The slab was cut from the crystal at rev-vdW-DF2's lattice (a = 3.149 Å), and is 6.7 Å thick, with its lowest 50% of atoms held. In rev-vdW-DF2's tests of this slab with Cl, CO and an adatom, a finer k-mesh than the energies' moved an energy of adsorption by up to 0.03 eV (1.5%), a wider cell (where the site was the same) by 0.02 eV (0.8%), and more held layers by 0.02 eV (0.9%), where the percentages are of those energies' mean size. ", "method": "Plane-wave PAW DFT in our DFT code. rev-vdW-DF2 made the structures and vibrations, from starts that learned potentials proposed, and r²SCAN+rVV10, optB88-vdW and RPBE are single points on those structures. optB88-vdW is close kin to rev-vdW-DF2, so their agreement shows little. RPBE has no dispersion, so it binds large fragments too weakly, to the slab and to each other. A star marks what is adsorbed. Energies are electronic, with no zero-point energy unless they say so. PET-MAD ran with D3 dispersion. The slab is Mo100, with its lowest 50 atoms held, in a cell of 1.75 nm² by 22.5 Å, with a dipole correction. Its k-mesh is 2×2 shifted for structures and 3×3 for energies, which are extrapolated from a Gaussian smearing of 0.2 eV. Each energy had a search for lower electronic states. rev-vdW-DF2's also tested for a magnet, and the other methods have spin only where it found one. In a bond or a structure the slab's atoms are marked (s) and the layer's (l), and z is from the slab's highest atom under the layer alone. Atoms count as bonded within 1.22 times the sum of their covalent radii plus 0.1 Å, and hollows of different stacking aren't told apart. Wavenumbers are with the slab held still, so by the reduced mass the stretch of a bond to one of its atoms is too low, by up to about half where that atom is much the lighter. The layer is held still too, so the stretch of a heavy atom's bond to one of its light atoms can be several times too low. The layer's copies are spectators, and whatever the equation names is added to them. Every structure has that same count, which stay whole on the slab but are arranged anew, and its energy is taken against the layer alone, as its own search arranged it, which needn't be the lowest way. What is added can squeeze the spectators into the rest of a small cell, which can cost more than on a wide face at this coverage. Only a metal atom that is added, bare or in a complex, may bond to spectators, and not if one of its ligands is their like. Any other bond to one counts as another species, and so as another step. Whether such a layer would form, or last at a process's temperature, isn't tested here. Each reactant and product is at its lowest found, in a cell of its own with the whole layer.", "the_layer_alone_in_rev-vdW-DF2": {"copies_by_their_bonds": {"C to 1 Mo (×3); C to 2 Mo (×2); C to 3 Mo": 3}}, "search": "The learned potential PET-MAD began 18 scans and 40 guesses with the bonds half made, tried tops in 96 further arrangements of the spectators, and refined the lowest. DFT tried 3 of its lowest paths, and a lower one may exist. Moves between sites, of the spectators too, are taken to be faster than the step.", "known_errors": ["Against 15 barriers of small molecules on Ru, Rh, Ir and NiAl, derived from measurements (three are those of functionals that match molecular beams, one of them RPBE), the mean absolute error was 0.41 eV (46% of the mean size) in rev-vdW-DF2, 0.50 (55%) in r²SCAN+rVV10, 0.35 (39%) in optB88-vdW and 0.16 (18%) in RPBE. On average rev-vdW-DF2 put the 7 from the gas 0.56 eV (77%) too low, the 5 splittings on the surface 0.29 eV (31%) too low and the 3 recombinations 0.28 eV (22%) too high. In rev-vdW-DF2, 29 differences between them of over 0.2 eV (0.87 on average) were 58% off, and 86% had the right sign. So rev-vdW-DF2 missed our pass mark (0.2 eV and 25%, with differences under 50% off and 85% right in sign). RPBE met it. Trends between faces are barely tested. No measured case had a halogen, a precursor or a large ligand, or was on Mo or a silicide.", "That check is of clean faces. Among spectators only two values were checked, water's binding among O on Ru and CO's barrier to burning among O on Rh (with 0.44 of a layer, against the measured 0.5), and the mean absolute error was 0.18 eV (20% of the mean size) in rev-vdW-DF2, 0.33 (37%) in r²SCAN+rVV10, 0.18 (21%) in optB88-vdW and 0.27 (30%) in RPBE. These are too few for a pass.", "A lower arrangement may exist. A fragment that is no step's reactant has seldom had such a start.", "Of 161 random states and tops on covered faces, a search twice as long from another seed found one lower by over 0.1 eV for 29 (18%), by 1.12 eV at most, and only a higher one for 25. It found one for 1 of the 2 that had none.", "In 14 random cases with no spin in the narrower cells, VASP's r²SCAN+rVV10 gave the saddles' heights over their two ends within 0.008 eV of this program's on average (1.0% of their mean size), and 0.04 eV at worst."], "outcome": "The top is a saddle that was converged on DFT's forces, with a negative curvature along its mode. DFT relaxations from its two sides gave the structures before and after it. Those could stop at 0.05 eV/Å, so either may be a shelf and no true minimum.", "top_above_the_reactants_eV": {"covered": {"rev-vdW-DF2": 0.65, "r²SCAN+rVV10": 0.66, "optB88-vdW": 0.7, "RPBE": 0.63, "range": "0.07 eV, 11% of their mean size (0.05 eV without RPBE)"}, "clean": {"rev-vdW-DF2": 0.76, "r²SCAN+rVV10": 0.78, "optB88-vdW": 0.82, "RPBE": 0.92}}, "top_above_the_free_molecule_eV": {"covered": {"rev-vdW-DF2": -0.2, "r²SCAN+rVV10": -0.25, "optB88-vdW": -0.15, "RPBE": 0.44, "range": "0.69 eV, 265% of their mean size (0.10 eV without RPBE)", "signs": "differ, but only by RPBE's"}, "clean": {"rev-vdW-DF2": -0.35, "r²SCAN+rVV10": -0.44, "optB88-vdW": -0.3, "RPBE": 0.26}}, "top_above_the_products_eV": {"covered": {"rev-vdW-DF2": 1.67, "r²SCAN+rVV10": 1.79, "optB88-vdW": 1.72, "RPBE": 1.41, "range": "0.38 eV, 23% of their mean size (0.12 eV without RPBE)"}, "clean": {"rev-vdW-DF2": 1.59, "r²SCAN+rVV10": 1.68, "optB88-vdW": 1.64, "RPBE": 1.57}}, "reaction_energy_eV": {"covered": {"rev-vdW-DF2": -1.02, "r²SCAN+rVV10": -1.13, "optB88-vdW": -1.01, "RPBE": -0.78, "range": "0.35 eV, 36% of their mean size (0.12 eV without RPBE)", "signs": "agree"}, "clean": {"rev-vdW-DF2": -0.83, "r²SCAN+rVV10": -0.9, "optB88-vdW": -0.82, "RPBE": -0.65}}, "rise_of_the_top_from_the_clean_face_eV": {"rev-vdW-DF2": 0.15, "r²SCAN+rVV10": 0.18, "optB88-vdW": 0.15, "RPBE": 0.18, "range": "0.03 eV, 18% of their mean size (0.03 eV without RPBE)", "signs": "agree"}, "rates": {"about": "By transition-state theory, at kT/h over the highest in free energy of the top and the two sides, with no tunnelling, diffusion or count of equivalent paths. Where two fragments meet, a constant is per site, and is to be multiplied by both coverages. The adsorbate's atoms vibrate harmonically on a rigid slab, with imaginary modes and those under 50 cm⁻¹ raised to that, which understates the entropy of what is loosely bound. They leave out the layer's own vibrations and the entropy of its arrangements.", "°C": [200, 300, 400], "forward": {"rev-vdW-DF2_zero_point_change_to_the_top_eV": -0.18, "rev-vdW-DF2_prefactor_over_the_top_at_300_°C_per_s": "1.2e+12", "log10_rate_constant_per_s": {"rev-vdW-DF2": [7.0, 7.9, 8.6], "r²SCAN+rVV10": [7.0, 7.9, 8.6], "optB88-vdW": [6.5, 7.5, 8.2], "RPBE": [7.3, 8.1, 8.7], "range": [0.8, 0.6, 0.5], "range_without_RPBE": [0.5, 0.4, 0.4]}}, "backward": {"rev-vdW-DF2_zero_point_change_to_the_top_eV": -0.04, "rev-vdW-DF2_prefactor_over_the_top_at_300_°C_per_s": "1.7e+13", "log10_rate_constant_per_s": {"rev-vdW-DF2": [-4.3, -1.2, 1.0], "r²SCAN+rVV10": [-5.5, -2.2, 0.2], "optB88-vdW": [-4.7, -1.5, 0.7], "RPBE": [-1.5, 1.1, 3.0], "range": [4.0, 3.3, 2.8], "range_without_RPBE": [1.2, 1.0, 0.8]}}, "from_the_gas": {"about": "Of an ideal gas that is trapped at every collision, and then either leaves or takes this step, on 15 sites a nm². It assumes a free way to where the path begins, which may be a ready hole in the layer, so the real chance may be orders of magnitude lower.", "collisions_per_site_and_s_at_10_Pa": [20000.0, 18000.0, 16000.0], "log10_chance_per_collision_if_the_way_in_is_free": {"rev-vdW-DF2": [-0.3, -0.6, -0.8], "r²SCAN+rVV10": [-0.1, -0.3, -0.5], "optB88-vdW": [-0.6, -0.9, -1.1], "RPBE": [-6.8, -6.1, -5.6], "range": [6.7, 5.8, 5.1], "range_without_RPBE": [0.5, 0.6, 0.6]}}}, "in_rev-vdW-DF2": {"apart": {"NH3*": "N to 1 Mo", "H*": "H to 3 Mo", "NH2*": "N to 2 Mo"}, "along_the_path": {"before": {"eV_against_the_top_on_the_structures_mesh": -0.59, "parting_N1–H4_Å": 1.03, "bonded": "N to 1 Mo"}, "top": {"eV_against_the_top_on_the_structures_mesh": 0.0, "parting_N1–H4_Å": 1.32, "bonded": "N to 2 Mo; H to 1 Mo"}, "after": {"eV_against_the_top_on_the_structures_mesh": -1.58, "parting_N1–H4_Å": 2.41, "bonded": "N to 2 Mo; H to 3 Mo"}}, "at_the_top": {"bonds_to_the_slab_Å": {"N1–Mo(s)": [2.26, 2.42], "H4–Mo(s)": [1.95]}, "own_bonds_Å": {"N1–H2": 1.03, "N1–H3": 1.03, "N1–H4": 1.32}, "bader_charge_e": -0.35, "bader_charges_e": {"N1": -1.12, "H2": 0.36, "H3": 0.35, "H4": 0.06}, "work_function_eV": {"the_layer_alone": 3.73, "with_it": 3.55}, "wavenumbers_cm-1": "1274i 149 210 359 424 523 776 1009 1395 1543 3261 3351", "to_the_nearest_spectators_Å": ["H3–H(l) 2.98", "H4–H(l) 3.04", "N1–H(l) 3.26"], "structure_Å": "N1 0.00 0.00 1.78; H2 -0.56 -0.65 2.35; H3 0.68 0.45 2.41; H4 -1.07 0.70 1.47; Mo(s) 0.75 -1.05 -0.07; Mo(s) -0.26 1.46 -0.13; H(l) 2.74 2.61 2.49; H(l) -3.93 0.91 2.48; H(l) 1.33 -2.86 2.61"}}, "notes": ["Some of the clean face's values are from a cell of another width."], "doubts": ["The barrier to getting through the layer from the gas has no estimate here, and may be what limits this step."], "run_times": ["a search for a fragment's layers with the learned potential PET-MAD (172 atoms): 2,164 s on 16 vCPUs (Intel Xeon).", "anneals by molecular dynamics, and relaxations with a learned potential, and not DFT (136 atoms): 90 s on one shared H100.", "relaxations with a learned potential, and not DFT (136 atoms): 2 s on one shared H100.", "rev-vdW-DF2 relaxation of a slab in our DFT code, 4 runs (136 atoms): 226 to 452 s each on 16 vCPUs (AMD EPYC).", "rev-vdW-DF2 single point on a slab in our DFT code, with a search for lower electronic states, 4 runs (136 to 140 atoms): 117 to 1,660 s each on 16 vCPUs (AMD EPYC, Intel Xeon).", "a search for a fragment's poses with the learned potential PET-MAD (104 atoms): 131 s on 16 vCPUs (Intel Xeon).", "a search for a step's saddles with the learned potential PET-MAD, 2 runs (104 to 140 atoms): 1,127 to 1,687 s each on 16 vCPUs (AMD EPYC).", "a search for a fragment's poses among spectators with the learned potential PET-MAD (140 atoms): 406 s on 16 vCPUs (AMD EPYC).", "rev-vdW-DF2 search for a saddle and its ends in our DFT code, with the learned potential PET-MAD choosing the steps (140 atoms): 3,159 s on 16 vCPUs (Intel Xeon).", "r²SCAN+rVV10 single point on a slab in our DFT code, with a search for lower electronic states, 2 runs (136 to 140 atoms): 258 to 275 s each on 16 vCPUs (AMD EPYC).", "optB88-vdW single point on a slab in our DFT code, with a search for lower electronic states, 2 runs (136 to 140 atoms): 158 to 295 s each on 16 vCPUs (Intel Xeon).", "RPBE single point on a slab in our DFT code, with a search for lower electronic states, 2 runs (136 to 140 atoms): 81 to 91 s each on 16 vCPUs (AMD EPYC).", "rev-vdW-DF2 force constants of an adsorbate by finite differences in our DFT code (140 atoms): 799 s on 16 vCPUs (AMD EPYC)."]}